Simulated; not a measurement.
{"series": "W adatoms on metals' close-packed faces", "what_changes": "the substrate's metal", "about": "These values are gathered from the members' own records, and the series may have further members that aren't given here. A pair of members is compared in the methods that have both. The methods disagree on it if two put it in opposite orders, each by more than any stated margin, and it's otherwise too close to tell if one is within that margin. Signs are counted likewise. A percentage is null where the mean size is within the margin. Agreement between methods doesn't show that they're right.", "quantities": [{"quantity": "barrier for hopping, in the easiest direction, in eV", "methods_and_checks": ["Plane-wave PAW in the DFT code. Sites and paths were searched on a learned potential that was corrected to each member's first method, and were converged in every semilocal one, while any hybrid's values are single points. A barrier for hopping is the highest saddle on the lowest route that was found from the adatom's lowest site to a copy of it, less that site's energy. On flat faces, mostly of metals, r²SCAN+rVV10's barriers have a median error of 26% against 87 measurements, which misses our mark of 20%."], "members": [{"member": "Mg(0001)", "note": "Its own record lists a doubt, and the adatom is only metastable on the surface.", "r²SCAN+rVV10": 0.055, "PBEsol": 0.052, "RPBE": 0.07}, {"member": "Al(111)", "note": "Its own record lists a doubt.", "r²SCAN+rVV10": 0.21, "PBEsol": 0.198, "RPBE": 0.215}, {"member": "Ti(0001)", "note": "Its own record lists a doubt.", "PBEsol": 0.18, "r²SCAN+rVV10": 0.092, "RPBE": 0.155}, {"member": "Cu(111)", "r²SCAN+rVV10": 0.017, "PBEsol": 0.026, "RPBE": 0.013}, {"member": "Zn(0001)", "r²SCAN+rVV10": 0.867, "PBEsol": 1.09, "RPBE": 1.026}, {"member": "Zr(0001)", "note": "Its own record lists a doubt.", "PBEsol": 0.382, "r²SCAN+rVV10": 0.245, "RPBE": 0.324}, {"member": "Ru(0001)", "r²SCAN+rVV10": 0.652, "PBEsol": 0.64, "RPBE": 0.61}, {"member": "Rh(111)", "note": "Its own record lists a doubt.", "PBEsol": 0.466, "r²SCAN+rVV10": 0.463, "RPBE": 0.435}, {"member": "Pd(111)", "note": "Its own record lists a doubt.", "PBEsol": 0.06, "r²SCAN+rVV10": 0.086, "RPBE": 0.102}, {"member": "Ag(111)", "r²SCAN+rVV10": 0.037, "PBEsol": 0.033, "RPBE": 0.026}, {"member": "Hf(0001)", "note": "Its own record lists a doubt.", "PBEsol": 0.282, "r²SCAN+rVV10": 0.091, "RPBE": 0.126}, {"member": "Re(0001)", "r²SCAN+rVV10": 0.355, "PBEsol": 0.378, "RPBE": 0.366}, {"member": "Os(0001)", "r²SCAN+rVV10": 0.707, "PBEsol": 0.702, "RPBE": 0.674}, {"member": "Ir(111)", "r²SCAN+rVV10": 0.668, "PBEsol": 0.68, "RPBE": 0.651}, {"member": "Pt(111)", "note": "Its own record lists a doubt.", "r²SCAN+rVV10": 0.42, "PBEsol": 0.42, "RPBE": 0.381}, {"member": "Au(111)", "note": "Its own record lists a doubt, and the adatom is only metastable on the surface. A rearranged structure has an adsorption energy of -4.75 eV in r²SCAN+rVV10.", "r²SCAN+rVV10": 0.06, "PBEsol": 0.047, "RPBE": 0.04}], "agreement": {"margin": 0.02, "all methods": {"on_each_member's_sign": {"agree": 15, "disagree": 0, "too_close_to_tell": 1}, "on_each_pair's_order": {"agree": 106, "disagree": 2, "too_close_to_tell": 12}}, "PBEsol against r²SCAN+rVV10": {"on_each_member's_sign": {"agree": 15, "disagree": 0, "too_close_to_tell": 1}, "on_each_pair's_order": {"agree": 107, "disagree": 1, "too_close_to_tell": 12}, "mean_difference": 0.0382, "mean_absolute_difference_as_percent_of_the_mean_size": 15.1, "mean_absolute_difference_in_changes_between_members_as_percent_of_their_mean_size": 23.9}, "RPBE against r²SCAN+rVV10": {"on_each_member's_sign": {"agree": 15, "disagree": 0, "too_close_to_tell": 1}, "on_each_pair's_order": {"agree": 111, "disagree": 0, "too_close_to_tell": 9}, "mean_difference": 0.0118, "mean_absolute_difference_as_percent_of_the_mean_size": 11.5, "mean_absolute_difference_in_changes_between_members_as_percent_of_their_mean_size": 17.2}}}, {"quantity": "barrier for exchange with a surface atom, in eV", "methods_and_checks": ["Plane-wave PAW in the DFT code. Sites and paths were searched on a learned potential that was corrected to each member's first method, and were converged in every semilocal one, while any hybrid's values are single points. In an exchange the adatom takes a surface atom's place, and that atom becomes the adatom. On flat faces, mostly of metals, r²SCAN+rVV10's barriers have a median error of 26% against 87 measurements, which misses our mark of 20%."], "members": [{"member": "Mg(0001)", "note": "Its own record lists a doubt, and the adatom is only metastable on the surface.", "PBEsol": 0.042}, {"member": "Al(111)", "note": "Its own record lists a doubt.", "r²SCAN+rVV10": 0.225, "PBEsol": 0.114, "RPBE": 0.09}, {"member": "Ti(0001)", "note": "Its own record lists a doubt.", "PBEsol": 0.602, "r²SCAN+rVV10": 1.117, "RPBE": 1.006}, {"member": "Zr(0001)", "note": "Its own record lists a doubt.", "PBEsol": 0.321, "r²SCAN+rVV10": 0.45, "RPBE": 0.486}, {"member": "Hf(0001)", "note": "Its own record lists a doubt.", "PBEsol": 0.819, "RPBE": 1.088}, {"member": "Pt(111)", "note": "Its own record lists a doubt.", "r²SCAN+rVV10": 0.967, "PBEsol": 1.258, "RPBE": 0.863}, {"member": "Au(111)", "note": "Its own record lists a doubt, and the adatom is only metastable on the surface. A rearranged structure has an adsorption energy of -4.75 eV in r²SCAN+rVV10.", "r²SCAN+rVV10": 0.274, "PBEsol": 0.288, "RPBE": 0.062}], "agreement": {"margin": 0.02, "all methods": {"on_each_member's_sign": {"agree": 6, "disagree": 0}, "on_each_pair's_order": {"agree": 12, "disagree": 3}}, "RPBE against PBEsol": {"on_each_member's_sign": {"agree": 6, "disagree": 0}, "on_each_pair's_order": {"agree": 12, "disagree": 3}, "mean_difference": 0.0322, "mean_absolute_difference_as_percent_of_the_mean_size": 43.6, "mean_absolute_difference_in_changes_between_members_as_percent_of_their_mean_size": 74.7}, "r²SCAN+rVV10 against PBEsol": {"on_each_member's_sign": {"agree": 5, "disagree": 0}, "on_each_pair's_order": {"agree": 9, "disagree": 1}, "mean_difference": 0.09, "mean_absolute_difference_as_percent_of_the_mean_size": 41.0, "mean_absolute_difference_in_changes_between_members_as_percent_of_their_mean_size": 67.4}}}, {"quantity": "adsorption energy, in eV", "methods_and_checks": ["Plane-wave PAW in the DFT code. Sites and paths were searched on a learned potential that was corrected to each member's first method, and were converged in every semilocal one, while any hybrid's values are single points. An adsorption energy is from the clean slab and the free atom, and is negative where the atom binds. Against 26 measured adsorption energies of metal atoms, nearly all on metals, r²SCAN+rVV10's median error is 26% (0.53 eV; always guessing the measured median gives 15%), and it binds too strongly in 21. That misses our mark of 10%."], "members": [{"member": "Mg(0001)", "note": "Its own record lists a doubt, and the adatom is only metastable on the surface.", "r²SCAN+rVV10": -2.396, "PBEsol": -2.781, "RPBE": -2.169}, {"member": "Al(111)", "note": "Its own record lists a doubt.", "r²SCAN+rVV10": -3.652, "PBEsol": -4.684, "RPBE": -3.631}, {"member": "Ti(0001)", "note": "Its own record lists a doubt.", "PBEsol": -6.806, "r²SCAN+rVV10": -5.482, "RPBE": -5.4}, {"member": "Cu(111)", "r²SCAN+rVV10": -3.137, "PBEsol": -3.582, "RPBE": -2.616}, {"member": "Zn(0001)", "r²SCAN+rVV10": -3.088, "PBEsol": -3.925, "RPBE": -3.041}, {"member": "Zr(0001)", "note": "Its own record lists a doubt.", "PBEsol": -6.413, "r²SCAN+rVV10": -5.256, "RPBE": -5.094}, {"member": "Ru(0001)", "r²SCAN+rVV10": -6.839, "PBEsol": -7.658, "RPBE": -6.315}, {"member": "Rh(111)", "note": "Its own record lists a doubt.", "PBEsol": -7.266, "r²SCAN+rVV10": -6.371, "RPBE": -5.911}, {"member": "Pd(111)", "note": "Its own record lists a doubt.", "PBEsol": -6.299, "r²SCAN+rVV10": -5.214, "RPBE": -4.876}, {"member": "Ag(111)", "r²SCAN+rVV10": -2.347, "PBEsol": -2.745, "RPBE": -1.851}, {"member": "Hf(0001)", "note": "Its own record lists a doubt.", "PBEsol": -6.162, "r²SCAN+rVV10": -5.323, "RPBE": -4.905}, {"member": "Re(0001)", "r²SCAN+rVV10": -6.454, "PBEsol": -7.239, "RPBE": -5.949}, {"member": "Os(0001)", "r²SCAN+rVV10": -7.016, "PBEsol": -7.78, "RPBE": -6.492}, {"member": "Ir(111)", "r²SCAN+rVV10": -6.661, "PBEsol": -7.414, "RPBE": -6.13}, {"member": "Pt(111)", "note": "Its own record lists a doubt.", "r²SCAN+rVV10": -6.372, "PBEsol": -7.061, "RPBE": -5.894}, {"member": "Au(111)", "note": "Its own record lists a doubt, and the adatom is only metastable on the surface. A rearranged structure has an adsorption energy of -4.75 eV in r²SCAN+rVV10.", "r²SCAN+rVV10": -3.078, "PBEsol": -3.629, "RPBE": -2.615}], "agreement": {"margin": 0.02, "all methods": {"on_each_member's_sign": {"agree": 16, "disagree": 0}, "on_each_pair's_order": {"agree": 113, "disagree": 5, "too_close_to_tell": 2}}, "PBEsol against r²SCAN+rVV10": {"on_each_member's_sign": {"agree": 16, "disagree": 0}, "on_each_pair's_order": {"agree": 113, "disagree": 5, "too_close_to_tell": 2}, "mean_difference": -0.797, "mean_absolute_difference_as_percent_of_the_mean_size": 16.2, "mean_absolute_difference_in_changes_between_members_as_percent_of_their_mean_size": 16.0}, "RPBE against r²SCAN+rVV10": {"on_each_member's_sign": {"agree": 16, "disagree": 0}, "on_each_pair's_order": {"agree": 115, "disagree": 2, "too_close_to_tell": 3}, "mean_difference": 0.362, "mean_absolute_difference_as_percent_of_the_mean_size": 7.4, "mean_absolute_difference_in_changes_between_members_as_percent_of_their_mean_size": 10.6}}}]}